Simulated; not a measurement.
{"formula": "HgMn2SnCl8", "space_group": "P2/m", "property": "refractive index and optical absorption", "method": {"name": "r²SCAN+U+rVV10 by independent particles, moved to HSE06's gap, without excitons, local fields, phonons or spin–orbit coupling", "program": "dft", "known_error": "We have no test on magnets, and in our tests on 54 other crystals with direct gaps over 1.2 eV, it missed the refractive index measured below the gap by 3% on average."}, "notes": ["In a magnet one shift for all transitions is crude, and those within an ion's own shell, which colour many such crystals, are missing. If p, d or f levels of Hg form a band edge, spin–orbit coupling mixes them, which can brighten a weak or forbidden transition, though not one that parity forbids, and can shrink the spread between polarisations.", "The onsets share the error of HSE06's gap. We have no test on such magnets, and in our tests on 44 magnetic insulators of 3d metals HSE06 missed the measured gap by 0.7 eV on average.", "The remaining notes are on the crystal's structure and ground state.", "In our tests on five chlorides and bromides, the gap in r²SCAN with a U was up to 1.5 eV too narrow.", "r²SCAN+U+rVV10 can choose the wrong magnetic order, or give one to a crystal that really has none."], "caution": "Some of these results are doubtful; see the notes after them.", "values": {"refractive_index_at_long_wavelengths": 2.03, "electronic_permittivity": 4.11, "refractive_index_at_589_nm": 2.12, "refractive_index_at_589_nm_by_polarisation": {"at 12° from a": 2.11, "along b": 2.11, "at 12° from c": 2.13}, "birefringence_at_long_wavelengths": 0.02, "birefringence_at_589_nm": 0.029, "abbe_number": null, "onset_of_direct_absorption_at_1_per_μm_eV": 2.91, "onset_above_band_gap_eV": 0.43, "onset_of_direct_absorption_at_10_per_μm_eV": 3.06, "direct_absorption_at_589_nm_per_μm": 0, "efficiency_of_an_ideal_solar_cell_0.5_μm_thick_by_direct_absorption_percent": 3.8}, "structure": {"cell": {"a": 6.023, "b": 7.757, "c": 6.373, "beta": 90.37}, "sites": [["Hg", "1a", 0, 0, 0], ["Mn", "2l", 0.5, 0.2439, 0.5], ["Sn", "1b", 0, 0.5, 0], ["Cl", "2m", 0.2653, 0, 0.6481], ["Cl", "2n", 0.2752, 0.5, 0.6404], ["Cl", "4o", 0.2615, 0.2372, 0.1694]], "relaxed_in": "r²SCAN+U+rVV10 (U = 1.7 eV on Mn)", "starting_structure": "a calculated one from the Alexandria database"}, "ground_state": {"method": "r²SCAN+U+rVV10", "program": "dft", "energy_above_hull_meV_per_atom": 71, "magnetic_order": "antiferromagnetic"}, "notes_on_the_results": {"notes": ["Every transition is moved up by 0.72 eV, which makes the least direct gap 2.88 eV, as in HSE06. The band gap in HSE06 is 2.49 eV, and without phonons nothing is absorbed between the two.", "The transition across r²SCAN+U+rVV10's least direct gap is weak: its Kane energy 2|p|²/m is 0.08 eV, as a mean over polarisations. The first transition at that point whose mean Kane energy is 1 eV or more lies 2.02 eV higher.", "Some polarisation reaches 1 per μm at 2.88 eV, and at 3.00 eV all of them do, a spread of 0.12 eV. The first polarisation lies along b and the last at 15° from a, 90° apart. In between, the strongest absorption falls back to 2.0 per μm, at 2.95 eV.", "Up to 10 eV, the mean ε₂, smoothed by 0.1 eV, has peaks of 1.1 at 3.1 eV, 3.7 at 4.8 eV and 4.5 at 6.6 eV.", "The mean index rises by 0.0841 from 656 to 486 nm, for an Abbe number of 13.3, which doesn't count, since with phonons the crystal would absorb some of that light across its indirect gap.", "Sunlight (AM1.5G) offers 6.4 mA/cm² above the band gap of 2.49 eV, of which a film 500 nm thick on a mirror, with no reflection at its front, absorbs 1.9 by direct transitions. With only the radiative loss of a perfect absorber with that gap, a film's efficiency would be 3.8%. With so indirect a gap a real film also absorbs with a phonon's help, as silicon does, and could be far more efficient."]}, "run_times": {"this_property": ["HSE06 single point with band energies (24 atoms, 18 k-points, bands at 6 k-points, spin-polarised): 42 s on 32 vCPUs (Intel Xeon).", "r²SCAN+U+rVV10 single point with independent-particle optics (24 atoms, 75 k-points, 249 bands, k·p interpolation between the k-points, spin-polarised): 3.6 min on 16 vCPUs (Intel Xeon).", "r²SCAN+U+rVV10 single point with independent-particle optics (24 atoms, 75 k-points, 1 k-point for the optics, 62 empty bands, spin-polarised): 60 s on 16 vCPUs (Intel Xeon).", "Together these used 95 vCPU-minutes."]}}